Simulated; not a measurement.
{"formula": "Ga2AsP", "space_group": "R3m", "property": "point defect", "of": {"defect": "As vacancy"}, "method": {"name": "HSE06 supercell at one k-point, with the atoms held where r²SCAN left them after a search in PBEsol, and corrected for its size", "program": "VASP 6.6.1, with our DFT code for the band gap and the permittivities, and pydefect 0.10.1 for the correction", "known_error": "Seven anion vacancies' levels were 0.5 eV from measured ones on average."}, "notes": ["Charges from +3 to −3 were calculated, in a supercell of 48 atoms whose images lie 10.4 Å apart. There, at one mean-value k-point, away from Γ, VASP relaxed 19 defect structures with PBEsol, and then, with r²SCAN, the best at each charge that the defect held. A relaxation stops, often at its first step in the second functional, once it is predicted to gain under 4 meV more in the first or 8 meV in the second, and that gain is counted. One that runs out of steps may have up to 50 meV left. The size correction (after Kumagai and Oba) uses a static permittivity of 12.3 to 12.4 by axis.", "Only the nearest neighbours are listed, so longer bonds may be left out.", "The remaining notes are on the crystal's structure and ground state.", "The gap in r²SCAN is typically 20 to 30% too narrow, by our tests."], "caution": "Some of these results are doubtful; see the notes after them.", "structure": {"cell": {"a": 3.93, "c": 19.261}, "sites": [["Ga", "3a", 0, 0, 0], ["Ga", "3a", 0, 0, 0.4952], ["As", "3a", 0, 0, 0.6224], ["P", "3a", 0, 0, 0.1226]], "relaxed_in": "r²SCAN", "starting_structure": "a calculated one from the Materials Project"}, "values": {"host_band_gap_eV": 1.85, "stable_charges": [1, 0, -1, -2, -3], "further_charges_may_be_stable": true, "transition_levels": [{"charges": "+1/0", "above_valence_band_eV": 0.78, "below_conduction_band_eV": 1.07}, {"charges": "0/-1", "above_valence_band_eV": 0.84, "below_conduction_band_eV": 1.01}, {"charges": "-1/-2", "above_valence_band_eV": 1.49, "below_conduction_band_eV": 0.37}, {"charges": "-2/-3", "above_valence_band_eV": 1.74, "below_conduction_band_eV": 0.12}]}, "ground_state": {"method": "r²SCAN", "program": "our DFT code", "energy_above_hull_meV_per_atom": 10, "magnetic_order": "none"}, "notes_on_the_results": {"notes": ["VASP then ran HSE06 on seven of the defect's structures and on the perfect cell, with the atoms held. Those are the states that were stable in r²SCAN or might become so, and the hybrid hasn't tested any other charge. The valence-band top is the perfect cell's highest level, moved by r²SCAN's step from its k-point to the true top, and the gap of 1.9 eV is HSE06's by our DFT code.", "As the Fermi level rises through the gap, the defect's charge goes from +1 to 0, then −1, then −2, then −3. (+1/0) lies 0.78 eV above the valence-band top and 1.07 eV below the conduction-band bottom. (0/−1) lies 0.84 eV above the valence-band top and 1.01 eV below the conduction-band bottom. (−1/−2) lies 1.49 eV above the valence-band top and 0.37 eV below the conduction-band bottom. (−2/−3) lies 1.74 eV above the valence-band top and 0.12 eV below the conduction-band bottom.", "Counting from the valence-band top, the study from r²SCAN's energies, in the same gap, has (+1/0) at 0.64 eV; (0/−1) at 0.79 eV; (−1/−2) at 1.32 eV; (−2/−3) at 1.75 eV.", "At a charge of +1, its 4 nearest Ga (at first 2.42 to 2.45 Å away) move by up to 0.4 Å outwards and 0.5 Å inwards. At a charge of 0, with one unpaired electron and 50% of the atoms' spin on two Ga, its 4 nearest Ga (at first 2.42 to 2.45 Å away) move by up to 0.3 Å outwards and 0.7 Å inwards. At a charge of −1, its 4 nearest Ga (at first 2.42 to 2.45 Å away) move by 0.3 to 0.5 Å inwards. At a charge of −2, with one unpaired electron and 34% of the atoms' spin on one Ga, one Ga atom nearby moves 1.2 Å towards the site, and then has 3 Ga at 2.58 to 3.07 Å, 1 P at 2.66 Å and 2 As at 2.79 Å. At a charge of −3, its 4 nearest Ga (at first 2.42 to 2.45 Å away) move by 0.5 to 0.7 Å inwards.", "That near the conduction-band bottom, and at so high a charge, (−2/−3) may not lie in the gap at all, given the error of the correction for the cell's size.", "The study in r²SCAN has these doubts, which the hybrid hasn't tested. With the Fermi level at the conduction-band bottom, P on As's site and a distant vacancy of P together cost 1.0 eV less, so there this vacancy may turn into such a pair.", "The charge 0 is stable by only 0.03 eV, which is within this method's error, so it may not be stable at all.", "The remaining notes are on the crystal's structure and ground state.", "Another structure of this formula, one from Alexandria in space group I-42d, lies 6 meV per atom below the crystal."]}, "run_times": {"this_property": ["Our DFT code, r²SCAN single point (4 atoms, 108 k-points): 2 s on 4 vCPUs (AMD EPYC 9R45).", "Our DFT code, HSE06 single point with band energies (4 atoms, 196 k-points, bands at 1 k-point): 16 s on 16 vCPUs (AMD EPYC).", "Our DFT code, r²SCAN single point with band energies (4 atoms, 256 k-points, bands at 4 k-points): 5 s on 4 vCPUs (Intel Xeon 6975P-C).", "Our DFT code, r²SCAN DFPT Γ-point phonons, permittivity and Born charges with their ground state (4 atoms, 256 k-points, 864-point k-mesh for the density and further k-points of its own for the field's response): 1.8 min on 4 vCPUs (AMD EPYC).", "pydefect, finite-size charge corrections, 28 runs: 1 to 4 s each on 4 vCPUs (AMD EPYC), summing to 63 s.", "Its runs, timed or not, include those on the perfect crystal, and the semilocal search for the defect's structures."]}}